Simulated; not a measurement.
{"formula": "NiPd5Al2", "space_group": "Pbam", "property": "orbital make-up of the electronic states", "method": {"name": "r²SCAN, with Löwdin's projections of the states", "program": "our DFT code", "known_error": "In our tests on 61 crystals, our DFT code and VASP agreed within 0.05 eV on a centre and 1 point on a share nine times in ten, but another choice of orbitals often changes a share by 10 to 60% of itself, and typically moves a centre by 0.1 eV, or by 0.3 for an early metal's d and 0.7 for a metal's p."}, "notes": ["Our DFT code projects the states on free atoms' orbitals, made orthogonal by Löwdin's method, and our own script averages over energy, so counts and shares are approximate.", "A shell's centre is the mean energy of the middle 80% of its filled states, over all its element's atoms, and its marks are the means around their 10% and 90% points. Its count includes its share of the bonds, so a formally empty shell has one too.", "Energies are from the Fermi level, and states are counted down to −12 eV, or −17 for Al 3p. A shell may have gaps between its marks, so its centre is a mean and needn't be a level. Weight in a distant band can pull a mark far out, and the centre too.", "Densities of states are of both spins, and are converged to about 5%, except beside narrow peaks and in dips. Those at the Fermi level are averaged over about 0.1 eV, so beside a steep edge they take in its tail.", "The rest of the states lies in shells that aren't named, such as most elements' outer s, or in no orbital, as between the atoms. Most metals' empty p shells aren't projected on, so their neighbours' counts and shares take in part of that weight.", "The remaining notes are on the crystal's structure and ground state.", "r²SCAN can give a metal moments that are too large, or that the real one lacks, and can choose the wrong order."], "values": {"filled_shells": {"Ni 3d": {"electrons_per_atom": 8.7, "centre_eV": -1.89, "lower_mark_eV": -4.1, "upper_mark_eV": -0.6}, "Pd 4d": {"electrons_per_atom": 9.3, "centre_eV": -3.21, "lower_mark_eV": -5.1, "upper_mark_eV": -1.2}, "Al 3p": {"electrons_per_atom": 2.0, "centre_eV": -4.09, "lower_mark_eV": -6.4, "upper_mark_eV": -1.2}}, "states_at_the_fermi_level_per_eV_per_atom": 0.49, "mean_states_per_eV_per_atom_in_ranges_from_the_fermi_level": {"−1.5 to 0 eV": 1.0, "−0.3 to 0 eV": 0.47, "0 to 0.3 eV": 0.53, "0 to 1.5 eV": 0.34}, "shares_at_the_fermi_level_percent": {"Ni 3d": 37, "Pd 4d": 34, "Al 3p": 9, "the rest": 20}, "states_at_the_fermi_level_per_eV_per_atom_of_its_element": {"Ni 3d": 1.45, "Pd 4d": 0.27, "Al 3p": 0.18}}, "structure": {"cell": {"a": 5.353, "b": 10.584, "c": 3.952}, "sites": [["Ni", "2a", 0, 0, 0], ["Pd", "2c", 0, 0.5, 0], ["Pd", "4g", 0.0717, 0.2369, 0], ["Pd", "4h", 0.2063, 0.8863, 0.5], ["Al", "4h", 0.2007, 0.6306, 0.5]], "relaxed_in": "r²SCAN", "starting_structure": "a calculated one from the Alexandria database"}, "ground_state": {"method": "r²SCAN", "program": "our DFT code", "energy_above_hull_meV_per_atom": 55, "magnetic_order": "ferromagnetic"}, "notes_on_the_results": {"notes": ["Within 1.5 eV of the Fermi level the density of states, per eV and atom and averaged over about 0.1 eV, is highest (1.52) at the lower end of that range. Within 1.5 eV of the Fermi level it is lowest (0.17) at +0.85 eV."]}, "run_times": {"this_property": ["Our DFT code, r²SCAN single point with density of states (16 atoms, 252 k-points, 1,428-point k-mesh for the density of states, spin-polarised): 13 min on 16 vCPUs (Intel Xeon)."]}}